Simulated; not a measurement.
{"material": "PbTi₀.₇₅Ge₀.₂₅O₃/BiAl₀.₂₅Sc₀.₇₅O₃ on SrTiO₃(001)", "family": "junctions of perovskite oxides", "design": {"substrate": "SrTiO3", "face": "001", "first": "PbTi0.75Ge0.25O3", "second": "BiAl0.25Sc0.75O3"}, "junction": "PbTi₀.₇₅Ge₀.₂₅O₃/BiAl₀.₂₅Sc₀.₇₅O₃ on SrTiO₃(001)", "structure": "perovskite", "substrate": "SrTiO₃", "face": "(001)", "method": {"program": "dft", "version": "0.2.0 for most permittivities and relaxations of superlattices", "settings": "PAW at 520 eV. Each layer is relaxed in r²SCAN as a strained bulk crystal. Its band edges are those of a dielectric-dependent hybrid, which is PBE0 with its share of exact exchange set once to the inverse of the layer's electronic permittivity in r²SCAN. r²SCAN adds the shifts from a finer k-mesh and from spin–orbit coupling. The potentials at the atoms of an r²SCAN superlattice line up the two layers, whose middles are held while the interfaces relax, and the barriers are the mean of its two interfaces'."}, "check_against_measurements": {"summary": "The barrier for holes was compared with five measured junctions (Schafranek et al., 2011; Treske et al., 2015; Baniecki et al., 2017; Kim et al., 2019; Hoffmann et al., 2026), which are too few for a verdict. Two of the five are photoemission values that their authors think 0.3 and 0.4 eV too small, and two more junctions were left out since laboratories disagree. Its mean error was 0.58 eV in a value, more than the measured values' mean size of 0.34 eV, and 0.43 eV in a change between two junctions, which beats predicting no change (0.73 eV) only through one of the five. Two barriers calculated as 1.1 eV were measured as 0.16 and 0.30 eV, and one calculated as −0.54 eV as 0.15 eV. HSE06, which hadn't been chosen beforehand, did better on the same five, with 0.37 eV in a value and 0.16 eV in a change. The barrier for electrons did worse than predicting no change, with a mean error of 1.2 eV on six junctions, whose values were derived from valence offsets and gaps, or from tunnelling fits that their authors call underestimates (Kim et al., 2017 and 2019; Cho et al., 2021). Alloys and the gaps are unchecked.", "properties": {"barrier for holes": {"bar": "missed, with too few cases, an error in a change of 0.43 eV, against a bar of 0.35 and 0.73 for predicting no change, and an error in a value of 0.58 eV, against a bar of 0.17", "least_change_taken_as_resolved": "0.75 eV"}}, "failed": {"barrier for electrons": "an error in a change of 0.83 eV, against a bar of 0.13 and 0.27 for predicting no change"}}, "warnings": "An alloy is one small ordered cell, the interfaces are undoped, and the atoms don't vibrate. Whether a layer could be grown, or would relax its strain, separate or take another structure, is untested. Each bulk layer keeps a centre of inversion, so a ferroelectric is calculated unpolarised. The superlattice's free planes can polarise. In five junctions with a titanate, barring their moves in the plane changed the r²SCAN line-up by up to 0.05 eV. Relaxed in the DFT code's r²SCAN, eleven alloys' lattice constants lay from 0.1% below to 0.8% above the interpolated ones, so an alloy's strains can be out by that much. Two B cations in equal amounts are in rock-salt order, whose gap may be far from a random alloy's. The layers share an AO plane at one interface and a BO₂ plane at the other, and the barriers are the mean of the two. Those planes leave no charge even where the cations' valences differ, so any electron gas is left out.", "definitions": "The barrier for electrons is the second layer's conduction edge less the first's, and that for holes is the first's valence edge less the second's. Of the four methods, the last is the result, and the only one that the check against measurements speaks of. The substrate only sets the lattice in the plane. Strain is positive under tension, against a lattice that in an alloy is interpolated linearly between calculated ones.", "barriers_from_the_first_layer_into_the_second_eV": {"r²SCAN": {"electrons": 1.566, "holes": -0.217}, "HSE06": {"electrons": 1.342, "holes": -0.156}, "dielectric-dependent hybrid": {"electrons": 1.448, "holes": -0.063}, "that hybrid with spin–orbit coupling": {"electrons": 0.906, "holes": -0.035}}, "calculated_alignment": "between straddling and staggered, as one barrier is under 0.1 eV", "layers": [{"material": "PbTi₀.₇₅Ge₀.₂₅O₃", "is_an_ordered_model_of_an_alloy": true, "strains_along_the_cell_vectors_in_the_plane_percent": [-0.13, -0.13], "principal_strains_in_the_plane_percent": [-0.13, -0.13], "strain_along_the_growth_percent": 0.09, "mean_bonds_A": {"Ti–O": 1.967, "Ge–O": 1.917}, "mean_B_O_B_angles_degrees": {"in the plane": 178.6, "across the plane": 179.5}, "electronic_permittivity_r2scan": 7.09, "share_of_exact_exchange": 0.141, "orbitals_of_the_edges_r2scan": {"valence": {"O 2p": 0.719, "Pb 6s": 0.278}, "conduction": {"Ti 3d": 1.0}}, "gap_eV": {"r²SCAN": 1.866, "HSE06": 2.677, "dielectric-dependent hybrid": 2.564, "that hybrid with spin–orbit coupling": 2.54}, "structure_before_relaxing_A": {"symbols": ["O", "O", "O", "O", "O", "O", "O", "O", "O", "O", "O", "O", "Ti", "Ti", "Ti", "Ge", "Pb", "Pb", "Pb", "Pb"], "cell": [[5.524, 0.0, 0.0], [0.0, 5.524, 0.0], [0.0, 0.0, 7.827946]], "positions": [[1.2429, 1.5191, -0.195699], [4.0049, 1.2429, 0.195699], [1.5191, 4.2811, -0.195699], [4.2811, 4.0049, 0.195699], [0.276199, 0.0, 1.956986], [2.485801, 2.762, 1.956986], [1.2429, 1.5191, 4.109672], [4.0049, 1.2429, 3.718274], [1.5191, 4.2811, 4.109672], [4.2811, 4.0049, 3.718274], [-0.276199, 0.0, 5.870959], [3.038199, 2.762, 5.870959], [0.0, 0.0, 0.0], [2.762, 2.762, 0.0], [0.0, 0.0, 3.913973], [2.762, 2.762, 3.913973], [2.762, 0.0, 1.956986], [0.0, 2.762, 1.956986], [2.762, 0.0, 5.870959], [0.0, 2.762, 5.870959]]}, "structure_after_relaxing_A": {"symbols": ["O", "O", "O", "O", "O", "O", "O", "O", "O", "O", "O", "O", "Ti", "Ti", "Ti", "Ge", "Pb", "Pb", "Pb", "Pb"], "cell": [[5.524, 0.0, 0.0], [0.0, 5.524, 0.0], [-1e-06, -0.000459, 7.828985]], "positions": [[1.357744, 1.406765, 7.821463], [4.116779, 1.357746, 0.004112], [1.407221, 4.165795, 7.824873], [4.166255, 4.116776, 0.007522], [0.007996, 0.002218, 1.968759], [2.752856, 2.759188, 2.001389], [1.413119, 1.396546, 3.922378], [4.127211, 1.412883, 3.910107], [1.396789, 4.110658, 3.918878], [4.110881, 4.126995, 3.906607], [5.516003, -0.002677, 5.860226], [2.771143, 2.764353, 5.827596], [-0.0, 0.0, -0.0], [2.762, 2.762, -0.0], [-0.0, -0.000229, 3.914493], [2.762, 2.761771, 3.914493], [2.762712, 0.000174, 1.97478], [0.000797, 2.762081, 1.974822], [2.761288, -0.000633, 5.854206], [-0.000797, 2.76146, 5.854163]]}}, {"material": "BiAl₀.₂₅Sc₀.₇₅O₃", "is_an_ordered_model_of_an_alloy": true, "strains_along_the_cell_vectors_in_the_plane_percent": [-1.53, -1.53], "principal_strains_in_the_plane_percent": [-1.53, -1.53], "strain_along_the_growth_percent": 1.58, "mean_bonds_A": {"Al–O": 1.95, "Sc–O": 2.095}, "mean_B_O_B_angles_degrees": {"in the plane": 146.3, "across the plane": 148.6}, "electronic_permittivity_r2scan": 6.11, "share_of_exact_exchange": 0.164, "orbitals_of_the_edges_r2scan": {"valence": {"O 2s": 0.006, "O 2p": 0.805, "Sc 4s": 0.005, "Sc 3d": 0.016, "Bi 6s": 0.157, "Bi 6p": 0.009}, "conduction": {"O 2s": 0.132, "O 2p": 0.142, "Sc 4s": 0.008, "Sc 3d": 0.157, "Bi 6p": 0.556}}, "gap_eV": {"r²SCAN": 3.216, "HSE06": 3.863, "dielectric-dependent hybrid": 3.949, "that hybrid with spin–orbit coupling": 3.411}, "structure_before_relaxing_A": {"symbols": ["O", "O", "O", "O", "O", "O", "O", "O", "O", "O", "O", "O", "Al", "Sc", "Sc", "Sc", "Bi", "Bi", "Bi", "Bi"], "cell": [[5.524, 0.0, 0.0], [0.0, 5.524, 0.0], [0.0, 0.0, 8.007883]], "positions": [[1.2429, 1.5191, -0.20019], [4.0049, 1.2429, 0.20019], [1.5191, 4.2811, -0.20019], [4.2811, 4.0049, 0.20019], [0.276209, 0.0, 2.001971], [2.485791, 2.762, 2.001971], [1.2429, 1.5191, 4.204132], [4.0049, 1.2429, 3.803751], [1.5191, 4.2811, 4.204132], [4.2811, 4.0049, 3.803751], [-0.276209, 0.0, 6.005912], [3.038209, 2.762, 6.005912], [0.0, 0.0, 0.0], [2.762, 2.762, 0.0], [0.0, 0.0, 4.003941], [2.762, 2.762, 4.003941], [2.762, 0.0, 2.001971], [0.0, 2.762, 2.001971], [2.762, 0.0, 6.005912], [0.0, 2.762, 6.005912]]}, "structure_after_relaxing_A": {"symbols": ["O", "O", "O", "O", "O", "O", "O", "O", "O", "O", "O", "O", "Al", "Sc", "Sc", "Sc", "Bi", "Bi", "Bi", "Bi"], "cell": [[5.524, 0.0, 0.0], [0.0, 5.524, 0.0], [0.006441, -0.007114, 8.059178]], "positions": [[1.032216, 1.573348, 7.69623], [3.955299, 1.072652, 0.400566], [1.575143, 4.444234, 7.658613], [4.498226, 3.943538, 0.362948], [0.545267, 0.133527, 1.908484], [2.204282, 2.882708, 1.997671], [1.03955, 1.705474, 4.466692], [3.791584, 1.031686, 3.603299], [1.738858, 4.485201, 4.455879], [4.490891, 3.811413, 3.592487], [4.985175, -0.140641, 6.150694], [3.32616, 2.634179, 6.061507], [0.0, 0.0, 0.0], [2.762, 2.762, 0.0], [0.003221, -0.003557, 4.029589], [2.765221, 2.758443, 4.029589], [2.821538, -0.188702, 1.977989], [-0.036983, 2.54461, 1.945373], [2.708904, 0.181589, 6.081189], [0.043425, 2.972277, 6.113805]]}}], "superlattice": {"thicknesses_A": {"BiAl₀.₂₅Sc₀.₇₅O₃": 22.2, "PbTi₀.₇₅Ge₀.₂₅O₃": 25.4}, "atoms_held": [1, 3, 6, 8, 11, 14, 17, 20, 23, 26, 29, 31, 34, 36, 39, 42, 45, 48, 51, 53, 56, 59, 63, 66, 70, 73, 76, 79, 82, 85, 89, 92, 95, 98, 102, 105, 108, 111, 115, 118], "structure_before_relaxing_A": {"symbols": ["O", "O", "O", "O", "O", "O", "O", "O", "O", "O", "O", "O", "O", "O", "O", "O", "O", "O", "O", "O", "O", "O", "O", "O", "O", "O", "O", "O", "O", "O", "O", "O", "O", "Al", "Al", "Al", "Sc", "Sc", "Sc", "Sc", "Sc", "Sc", "Sc", "Sc", "Bi", "Bi", "Bi", "Bi", "Bi", "Bi", "Bi", "Bi", "Bi", "Bi", "Bi", "O", "O", "O", "O", "O", "O", "O", "O", "O", "O", "O", "O", "O", "O", "O", "O", "O", "O", "O", "O", "O", "O", "O", "O", "O", "O", "O", "O", "O", "O", "O", "O", "O", "O", "O", "O", "O", "O", "O", "Ti", "Ti", "Ti", "Ti", "Ti", "Ti", "Ti", "Ti", "Ti", "Ti", "Ge", "Ge", "Ge", "Pb", "Pb", "Pb", "Pb", "Pb", "Pb", "Pb", "Pb", "Pb", "Pb", "Pb", "Pb", "Pb"], "cell": [[5.524, 0.0, 0.0], [0.0, 5.524, 0.0], [0.01771, -0.021055, 47.606941]], "positions": [[1.043484, 1.559406, 47.243993], [1.032216, 1.573348, 7.69623], [1.038657, 1.566234, 15.755408], [3.96174, 1.065538, 8.459744], [3.968181, 1.058424, 16.518922], [1.586411, 4.430292, 47.206376], [1.575143, 4.444234, 7.658613], [1.581584, 4.43712, 15.717791], [4.504667, 3.936424, 8.422126], [4.511108, 3.92931, 16.481304], [0.545267, 0.133527, 1.908484], [0.551708, 0.126413, 9.967662], [0.558149, 0.119299, 18.02684], [2.204282, 2.882708, 1.997671], [2.210723, 2.875594, 10.056849], [2.217164, 2.86848, 18.116027], [1.03955, 1.705474, 4.466692], [1.045991, 1.69836, 12.52587], [1.052432, 1.691246, 20.585048], [3.791584, 1.031686, 3.603299], [3.798025, 1.024572, 11.662477], [3.804466, 1.017458, 19.721655], [1.738858, 4.485201, 4.455879], [1.745299, 4.478087, 12.515057], [1.75174, 4.470973, 20.574235], [4.490891, 3.811413, 3.592487], [4.497332, 3.804299, 11.651665], [4.503773, 3.797185, 19.710843], [4.985175, 5.383359, 6.150694], [4.991616, 5.376245, 14.209872], [3.32616, 2.634179, 6.061507], [3.332601, 2.627065, 14.120685], [3.339042, 2.619951, 22.179863], [-0.0, -0.0, -0.0], [0.006441, 5.516886, 8.059178], [0.012882, 5.509772, 16.118356], [2.768441, 2.754886, 8.059178], [2.774882, 2.747772, 16.118356], [0.003221, 5.520443, 4.029589], [0.009662, 5.513329, 12.088767], [0.016103, 5.506215, 20.147945], [2.765221, 2.758443, 4.029589], [2.771662, 2.751329, 12.088767], [2.778103, 2.744215, 20.147945], [2.821538, 5.335298, 1.977989], [2.827979, 5.328184, 10.037167], [2.83442, 5.32107, 18.096345], [5.487017, 2.54461, 1.945373], [5.493458, 2.537496, 10.004551], [5.499899, 2.530382, 18.063729], [2.708904, 0.181589, 6.081189], [2.715345, 0.174475, 14.140367], [0.043425, 2.972277, 6.113805], [0.049866, 2.965163, 14.172983], [0.056307, 2.958049, 22.232161], [1.375457, 1.387546, 24.112464], [1.375456, 1.387087, 31.941449], [1.375455, 1.386628, 39.770434], [4.134491, 1.338068, 24.124098], [4.13449, 1.337609, 31.953083], [4.134489, 1.33715, 39.782068], [4.116779, 1.357746, 0.004112], [1.424934, 4.146576, 24.115874], [1.424933, 4.146117, 31.944859], [1.424932, 4.145658, 39.773844], [4.183967, 4.097098, 24.127508], [4.183966, 4.096639, 31.956493], [4.183965, 4.09618, 39.785478], [4.166255, 4.116776, 0.007522], [0.025708, 5.50654, 26.088745], [0.025707, 5.506081, 33.91773], [0.025706, -0.018378, 41.746715], [2.770568, 2.73951, 26.121375], [2.770567, 2.739051, 33.95036], [2.770566, 2.738592, 41.779345], [1.430831, 1.376868, 28.042364], [1.43083, 1.376409, 35.871349], [1.430829, 1.37595, 43.700334], [4.144923, 1.393205, 28.030093], [4.144922, 1.392746, 35.859078], [4.144921, 1.392287, 43.688063], [1.414501, 4.09098, 28.038864], [1.4145, 4.090521, 35.867849], [1.414499, 4.090062, 43.696834], [4.128593, 4.107317, 28.026593], [4.128592, 4.106858, 35.855578], [4.128591, 4.106399, 43.684563], [0.009716, 5.502104, 22.151227], [5.533715, 5.501645, 29.980212], [5.533714, 5.501186, 37.809197], [5.533713, 5.500727, 45.638182], [2.788855, 2.744675, 29.947582], [2.788854, 2.744216, 37.776567], [2.788853, 2.743757, 45.605552], [0.017712, 5.504322, 24.119986], [0.017711, 5.503863, 31.948971], [0.01771, 5.503404, 39.777956], [2.779712, 2.742322, 24.119986], [2.779711, 2.741863, 31.948971], [2.77971, 2.741404, 39.777956], [2.762, 2.762, -0.0], [0.017712, 5.504093, 28.034479], [0.017711, 5.503634, 35.863464], [0.01771, 5.503175, 43.692449], [2.779712, 2.742093, 28.034479], [2.779711, 2.741634, 35.863464], [2.77971, 2.741175, 43.692449], [2.780424, 5.504496, 26.094766], [2.780423, 5.504037, 33.923751], [2.780422, 5.503578, 41.752736], [0.018509, 2.742403, 26.094808], [0.018508, 2.741944, 33.923793], [0.018507, 2.741485, 41.752778], [2.779001, 5.504148, 22.145207], [2.779, 5.503689, 29.974192], [2.778999, 5.50323, 37.803177], [2.778998, 5.502771, 45.632162], [0.016915, 2.741782, 29.974149], [0.016914, 2.741323, 37.803134], [5.540913, 2.740864, 45.632119]]}, "structure_after_relaxing_A": {"symbols": ["O", "O", "O", "O", "O", "O", "O", "O", "O", "O", "O", "O", "O", "O", "O", "O", "O", "O", "O", "O", "O", "O", "O", "O", "O", "O", "O", "O", "O", "O", "O", "O", "O", "Al", "Al", "Al", "Sc", "Sc", "Sc", "Sc", "Sc", "Sc", "Sc", "Sc", "Bi", "Bi", "Bi", "Bi", "Bi", "Bi", "Bi", "Bi", "Bi", "Bi", "Bi", "O", "O", "O", "O", "O", "O", "O", "O", "O", "O", "O", "O", "O", "O", "O", "O", "O", "O", "O", "O", "O", "O", "O", "O", "O", "O", "O", "O", "O", "O", "O", "O", "O", "O", "O", "O", "O", "O", "O", "Ti", "Ti", "Ti", "Ti", "Ti", "Ti", "Ti", "Ti", "Ti", "Ti", "Ge", "Ge", "Ge", "Pb", "Pb", "Pb", "Pb", "Pb", "Pb", "Pb", "Pb", "Pb", "Pb", "Pb", "Pb", "Pb"], "cell": [[5.524, 0.0, 0.0], [0.0, 5.524, 0.0], [0.01771, -0.021055, 47.606941]], "positions": [[1.38038, 1.417534, 47.547415], [1.032216, 1.573348, 7.69623], [1.027519, 1.586729, 15.783457], [3.96174, 1.065538, 8.459744], [4.02433, 1.112048, 16.497459], [1.589029, 4.245117, 47.517427], [1.575143, 4.444234, 7.658613], [1.573906, 4.448548, 15.700096], [4.504667, 3.936424, 8.422126], [4.523594, 3.923274, 16.430044], [0.406381, 0.014551, 1.920918], [0.551708, 0.126413, 9.967662], [0.502976, 0.15383, 17.976718], [2.750249, 2.966305, 1.922466], [2.210723, 2.875594, 10.056849], [2.243837, 2.803054, 18.077097], [1.144057, 1.653561, 4.541316], [1.045991, 1.69836, 12.52587], [0.991996, 1.708327, 20.532978], [3.910491, 1.124709, 3.45834], [3.798025, 1.024572, 11.662477], [3.823677, 1.035704, 19.648544], [1.85025, 4.563462, 4.213968], [1.745299, 4.478087, 12.515057], [1.812161, 4.543609, 20.132601], [4.606007, 3.736744, 3.857585], [4.497332, 3.804299, 11.651665], [4.541467, 3.71038, 20.093768], [4.999644, 5.39415, 6.149286], [4.991616, 5.376245, 14.209872], [3.314191, 2.588685, 6.065754], [3.332601, 2.627065, 14.120685], [3.069882, 2.723647, 22.229773], [0.021473, -0.026226, 0.022825], [0.006441, 5.516886, 8.059178], [-0.019541, 5.503562, 16.073214], [2.768441, 2.754886, 8.059178], [2.796646, 2.75814, 16.103871], [-0.015462, 5.53828, 4.020321], [0.009662, 5.513329, 12.088767], [0.009845, 5.503241, 20.090661], [2.779818, 2.760062, 4.044722], [2.771662, 2.751329, 12.088767], [2.689098, 2.706448, 20.120141], [2.597037, 5.284636, 1.884562], [2.827979, 5.328184, 10.037167], [2.705318, 5.294079, 18.145601], [5.103519, 2.576451, 1.911324], [5.493458, 2.537496, 10.004551], [5.473692, 2.431698, 17.968179], [2.654555, 0.207592, 6.080005], [2.715345, 0.174475, 14.140367], [-0.009282, 2.993851, 6.069554], [0.049866, 2.965163, 14.172983], [-0.225141, 2.977446, 22.084293], [1.424931, 1.341233, 24.067425], [1.375456, 1.387087, 31.941449], [1.467592, 1.34505, 39.777187], [4.177355, 1.286827, 24.215646], [4.13449, 1.337609, 31.953083], [4.220594, 1.368592, 39.787668], [4.154409, 1.291767, 0.248619], [1.509835, 4.124117, 24.123541], [1.424933, 4.146117, 31.944859], [1.471443, 4.130689, 39.769826], [4.278751, 4.012718, 24.282139], [4.183966, 4.096639, 31.956493], [4.238803, 4.08981, 39.793469], [4.391539, 4.022611, 0.161048], [0.143449, 5.459231, 26.131075], [0.025707, 5.506081, 33.91773], [0.126315, -0.050726, 41.768061], [2.788649, 2.656026, 26.176591], [2.770567, 2.739051, 33.95036], [2.852796, 2.73835, 41.79358], [1.469453, 1.331609, 28.111161], [1.43083, 1.376409, 35.871349], [1.505217, 1.356457, 43.739549], [4.164201, 1.356365, 28.062947], [4.144922, 1.392746, 35.859078], [4.195824, 1.392883, 43.68021], [1.451862, 4.071263, 28.091825], [1.4145, 4.090521, 35.867849], [1.519475, 4.112944, 43.770944], [4.176498, 4.054179, 28.025986], [4.128592, 4.106858, 35.855578], [4.22262, 4.072003, 43.691899], [-0.03416, 5.260431, 22.214451], [5.552066, 5.458787, 29.996949], [5.533714, 5.501186, 37.809197], [5.552948, 5.489954, 45.69424], [2.835347, 2.724839, 29.968562], [2.788854, 2.744216, 37.776567], [2.951324, 2.730155, 45.615322], [-0.068914, 5.552551, 24.174665], [0.017711, 5.503863, 31.948971], [-0.060299, 5.520639, 39.796463], [2.717746, 2.772173, 24.201704], [2.779711, 2.741863, 31.948971], [2.709287, 2.750673, 39.766414], [2.663302, 2.711858, -0.081922], [-0.018568, 5.546006, 28.067253], [0.017711, 5.503634, 35.863464], [-0.065523, 5.548512, 43.764305], [2.759603, 2.747004, 28.073542], [2.779711, 2.741634, 35.863464], [2.765214, 2.744863, 43.684569], [2.657038, 5.555785, 26.149475], [2.780423, 5.504037, 33.923751], [2.591971, 5.527321, 41.775578], [-0.07934, 2.848632, 26.137229], [0.018508, 2.741944, 33.923793], [-0.119257, 2.814125, 41.749494], [2.570529, 5.607942, 22.1758], [2.713677, 5.525345, 29.995256], [2.778999, 5.50323, 37.803177], [2.626339, 5.48929, 45.591153], [-0.018309, 2.807631, 29.995093], [0.016914, 2.741323, 37.803134], [5.435243, 2.837757, 45.68342]]}}, "run_times": ["r²SCAN relaxation of a strained layer in the DFT code, 4 runs (20 atoms): 36 to 138 s each on 16 vCPUs (AMD EPYC, Intel Xeon).", "r²SCAN bands and permittivity of a strained layer in the DFT code, 2 runs (20 atoms): 153 to 383 s each on 16 vCPUs (Intel Xeon).", "r²SCAN, HSE06, dielectric-dependent hybrid and spin–orbit levels of a strained layer in the DFT code, 2 runs (20 atoms): 133 to 202 s each on 16 vCPUs (AMD EPYC, Intel Xeon).", "r²SCAN relaxation of the superlattice (120 atoms): 745 s on 16 vCPUs (Intel Xeon)."]}